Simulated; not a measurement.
{"formula": "Cs4SnO4", "space_group": "P2_1/c", "property": "vacancy", "of": {"defect": "Sn vacancy", "charge": 0}, "method": {"name": "r²SCAN+rVV10 supercell, relaxed in a fixed cell", "program": "dft", "known_error": "In 25 pure metals the vacancy's energy was 0.3 eV from the measured one on average and up to 1.1 eV off, and five vacancies other than O's in compounds with a gap were 0.2 to 1.1 eV too low; no alloy or metallic compound was checked, and of magnetic compounds only two oxides, whose O vacancies were 0.3 and 0.9 eV too high."}, "notes": ["Only the neutral defect was calculated, though in a crystal with a gap a charged one may cost less.", "The values leave out spin–orbit coupling.", "The remaining notes are on the crystal's structure and ground state.", "The gap in r²SCAN+rVV10 is typically 20 to 30% too narrow, by our tests."], "structure": {"cell": {"a": 11.756, "b": 7.211, "c": 11.526, "beta": 111.82}, "sites": [["Cs", "4e", 0.068, 0.078, 0.2108], ["Cs", "4e", 0.1549, 0.6171, 0.0744], ["Cs", "4e", 0.3753, 0.6722, 0.8933], ["Cs", "4e", 0.4184, 0.1767, 0.7869], ["Sn", "4e", 0.2387, 0.1208, 0.9885], ["O", "4e", 0.0812, 0.2251, 0.9802], ["O", "4e", 0.2068, 0.5171, 0.3315], ["O", "4e", 0.3166, 0.5368, 0.6379], ["O", "4e", 0.3508, 0.1692, 0.5005]], "relaxed_in": "r²SCAN+rVV10", "starting_structure": "a measured one from the Crystallography Open Database"}, "values": {"formation_energy_with_its_atom_put_in_its_element_eV": null, "element_as": null, "change_of_net_moment_muB": null}, "ground_state": {"method": "r²SCAN+rVV10", "program": "dft", "energy_above_hull_meV_per_atom": 0, "magnetic_order": "none"}, "notes_on_the_results": {"notes": ["Its energy isn't settled. Of the 52 atoms over 5.0 Å away, it moves 7 by more than the 0.5 Å that is allowed. The largest such move is Cs's 0.69 Å, so the supercell may be too small for it, or the crystal unstable. In a supercell of 72 atoms that repeats every 13.1 Å, the calculation gave 7.34 eV for the vacancy, against grey Sn (space group Fd-3m). A lone vacancy's energy in this crystal may be very different, so nothing here counts as a value. A learned potential (PET-OMat) gave DFT its first guess. Ten further starting structures for DFT had a new bond or two between the vacancy's anions, or one anion moved into the empty site. One of the first kind gave the lowest form.", "The remaining notes are on the crystal's structure and ground state.", "An estimate puts this formula's other structure higher. It rests on a stored DFT result in the DFT code's r²SCAN, shifted by a fit to the scale of the DFT code's r²SCAN+rVV10. Only the shift depends on a structure that a learned potential relaxed."]}, "run_times": {"this_property": ["The learned potential PET-OMat, relaxations of a supercell with a vacancy (71 atoms, 1 defect position): 1.7 min on 16 vCPUs (AMD EPYC).", "r²SCAN+rVV10 relaxation in a fixed cell, 14 runs (4 k-points): from 62 s (71 atoms, 11 steps) to 1.9 min (71 atoms, 18 steps) on 16 vCPUs, summing to 19 min.", "r²SCAN+rVV10 single point, 29 runs: from 13 s (36 atoms, 16 k-points) to 84 s (71 atoms, 4 k-points, spin-polarised) on 16 vCPUs, summing to 18 min.", "r²SCAN+rVV10 single point (36 atoms, 8 k-points): 16 s on 4 vCPUs (Intel Xeon).", "Together these used 10 vCPU-hours.", "Its runs, timed or not, include those on the perfect crystal, but not any shared ones behind its element's energy."]}}